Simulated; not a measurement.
{"formula": "KMg4Sb3", "space_group": "P4/mmm", "property": "spin–orbit splittings at the band edges", "method": {"name": "r²SCAN with spin–orbit coupling", "program": "dft", "known_error": "In our tests on 11 semiconductors with no atom heavier than tellurium, r²SCAN's split-off energies were typically 5% under the measured ones (in Carrier and Wei, arXiv:cond-mat/0403409), while its gaps are usually too narrow, and its spin splittings have had only one test against measurement (Sakano et al., arXiv:1205.3005)."}, "notes": ["The bands, and so the gap, were made self-consistent with spin–orbit coupling, with no atom moved.", "The crystal has an inversion, which with time reversal keeps every level twofold, so no band's spins are split.", "Coordinates of k are in the reciprocal axes of the conventional cell.", "The remaining notes are on the crystal's structure and ground state.", "Without spin–orbit coupling, a narrow gap in r²SCAN+rVV10 of a compound of Sb, Te, Hg or Tl can be too wide as well as too narrow."], "structure": {"cell": {"a": 4.672, "c": 11.01}, "sites": [["K", "1a", 0, 0, 0], ["Mg", "4i", 0, 0.5, 0.334], ["Sb", "1b", 0, 0, 0.5], ["Sb", "2h", 0.5, 0.5, 0.192]], "relaxed_in": "r²SCAN+rVV10", "starting_structure": "a calculated one from the Alexandria database"}, "values": {"r²SCAN_gap_without_the_coupling_eV": 1.0, "r²SCAN_gap_with_the_coupling_eV": 0.94, "valence_top_at": "near k = (0.08, 0.08, 0)", "conduction_bottom_at": "M", "valence_spin_splitting_meV": 0, "valence_spin_splitting_coefficient_α_eV_Å": 0, "conduction_spin_splitting_meV": 0, "conduction_spin_splitting_coefficient_α_eV_Å": 0}, "ground_state": {"method": "r²SCAN+rVV10", "program": "dft", "energy_above_hull_meV_per_atom": 8, "magnetic_order": "none"}, "notes_on_the_results": {"notes": ["Without the coupling, neither edge is a threefold level that lies clear of the other bands, so no split-off energy is given."]}, "run_times": {"this_property": ["r²SCAN single point, 2 runs (8 atoms): 7 s (36 k-points) and 12 s (192 k-points) on 4 vCPUs (Intel Xeon).", "r²SCAN single point with band energies, 2 runs (8 atoms, 36 k-points): 12 s (bands at 40 k-points) and 14 s (bands at 31 k-points) on 4 vCPUs (Intel Xeon).", "r²SCAN+SOC single point with band energies (8 atoms, 36 k-points, with a search for the band edges over many further k-points): 10 s on 16 vCPUs (Intel Xeon).", "Together these used 5.7 vCPU-minutes."]}}